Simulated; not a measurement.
{"material": "amorphous Zr₅₇Mg₂₉La₁₄ oxynitride with 50% N", "nominal_atomic_percent": {"La": 6.06, "Mg": 12.54, "N": 28.37, "O": 28.37, "Zr": 24.65}, "how_its_cells_were_made": "The learned potential PET-MAD-S 1.6 cooled 6 melts of about 99 atoms (starting temperature 3700 to 4100 K) at 82 to 260 K/ps, with its pressure corrected to DFT's, to 45% of their starting temperature, and then to 300 K in a few ps. VASP, in r²SCAN+rVV10 without spin, then relaxed each glass's atoms and volume at 0 K. Springs kept the hot anions from pairing. So fast a quench leaves more disorder than a real glass has, and the composition may really crystallise or unmix.", "cell": "Number 6 of 6. One cell's values scatter about the glass's.", "atoms_in_the_cell": {"La": 6, "Mg": 12, "N": 28, "O": 27, "Zr": 24}, "structure": {"method": "A learned potential's quench, last relaxed in r²SCAN+rVV10 by our DFT code.", "cubic_cell_side_angstrom": 11.093, "positions_angstrom": {"La": [[8.82, 10.67, 2.31], [1.14, 2.38, 5.43], [5.94, 2.24, 9.38], [2.63, 5.21, 2.35], [8.72, 2.0, 7.13], [4.83, 8.19, 2.48]], "Mg": [[3.67, 0.14, 6.57], [4.54, 2.73, 1.3], [5.95, 10.64, 7.59], [6.98, 9.67, 4.71], [11.01, 9.46, 10.41], [4.8, 0.4, 3.94], [5.21, 8.25, 6.25], [0.56, 7.02, 7.83], [5.46, 5.59, 8.44], [10.81, 10.6, 4.82], [5.59, 8.6, 9.99], [3.31, 8.29, 8.21]], "N": [[2.45, 6.41, 8.73], [3.94, 6.69, 0.62], [7.08, 9.64, 10.99], [1.56, 0.72, 0.38], [8.99, 9.22, 4.58], [9.36, 8.15, 9.55], [7.29, 4.63, 7.63], [8.9, 5.08, 10.78], [1.19, 8.77, 0.82], [0.95, 6.05, 0.62], [8.47, 3.07, 2.57], [6.38, 10.26, 2.82], [6.57, 6.67, 9.86], [3.18, 7.02, 3.94], [8.88, 2.07, 9.56], [1.98, 9.35, 9.25], [7.87, 10.71, 8.0], [10.92, 8.79, 6.88], [7.83, 5.27, 4.14], [9.24, 8.28, 1.7], [6.81, 6.88, 1.68], [10.18, 6.37, 3.53], [4.43, 3.8, 8.57], [10.68, 2.97, 0.46], [10.41, 10.85, 8.96], [2.67, 4.13, 6.39], [0.61, 8.91, 3.65], [3.26, 10.15, 3.13]], "O": [[5.5, 1.91, 2.81], [3.76, 1.66, 5.37], [0.28, 0.65, 3.12], [6.35, 3.63, 0.29], [2.66, 3.09, 1.55], [10.71, 0.8, 6.28], [7.43, 1.09, 0.5], [10.48, 5.65, 8.58], [4.31, 9.69, 0.07], [1.76, 1.01, 8.65], [6.45, 7.72, 4.66], [4.96, 4.58, 2.21], [0.68, 3.63, 3.4], [5.3, 10.26, 5.7], [8.21, 7.18, 6.96], [5.71, 4.08, 5.04], [5.01, 6.26, 6.62], [4.54, 1.27, 11.08], [0.87, 3.4, 9.24], [3.21, 8.23, 6.35], [9.99, 10.9, 0.38], [1.94, 10.68, 5.85], [4.37, 0.4, 8.43], [6.21, 1.85, 7.02], [5.19, 8.81, 8.14], [0.97, 6.57, 5.92], [9.99, 3.37, 5.53]], "Zr": [[2.29, 7.37, 10.73], [5.79, 5.66, 0.45], [10.91, 4.83, 10.45], [5.84, 10.98, 0.97], [9.02, 9.0, 7.72], [0.87, 2.27, 1.81], [4.7, 3.1, 6.41], [2.5, 4.35, 8.43], [8.51, 3.11, 0.41], [8.08, 7.21, 3.28], [2.95, 6.21, 5.81], [8.43, 5.89, 8.79], [8.49, 11.09, 9.99], [10.56, 7.79, 5.04], [0.11, 1.52, 9.94], [1.54, 10.36, 1.99], [2.43, 9.02, 4.6], [0.82, 10.45, 7.71], [8.07, 7.85, 0.06], [3.07, 11.09, 10.03], [9.69, 4.27, 3.8], [6.93, 5.74, 5.93], [6.52, 3.68, 3.18], [11.05, 7.48, 1.96]]}}, "density": {"method": "The volume that VASP's r²SCAN+rVV10 gave after the learned potential's quench.", "known_error": "It was 4% from the measured density (root mean square) in 45 oxide glasses and dense films.", "g_per_cm3": 5.03}, "thermal_conductivity": {"method": "Calculated by the harmonic theory of Allen and Feldman, in r²SCAN+rVV10 without spin, by our plane-wave PAW DFT code. That relaxed the cell's atoms again at its volume, to 0.003 eV/Å, and found its force constants by perturbation theory, at 500 eV and Γ. They were interpolated to 4×4×4 wavevectors, with the long-ranged forces of the Born charges. A mode's diffusivity sums its couplings to the others by the heat flux, and we gave that sum's delta function a Gaussian's standard deviation of 1.2 meV, which is four spacings of the lower half of the modes. The modes have Bose–Einstein statistics, and the structure is frozen at every temperature. Anharmonicity, the long free paths of sound waves, any electrons' heat and a film's interfaces are left out.", "known_error": "It usually reads low, and it failed its check on films. For about 55 bulk oxide glasses at room temperature, it gave a median 0.8 of the measured value, and 0.65 to 1.1 for eight in ten. About a quarter of those were measured as diffusivities, which we multiplied by our own heat capacities. For 19 oxide and nitride films the median was 0.8 too, but that range was 0.5 to 1.6, and it predicted the changes between one laboratory's films no better than assuming none. In–Zn and In–Ga–Zn oxides read 0.45 to 0.75, and no oxide of Hf or Zr could be checked. Other temperatures are nearly unchecked, and the cold values can be much lower still, as Si₃N₄'s was at 100 K.", "at_300_k_w_per_m_k": 0.859, "along_x_y_and_z_at_300_k_w_per_m_k": [0.895, 0.794, 0.887], "by_temperature_w_per_m_k": {"100 K": 0.42, "150 K": 0.591, "200 K": 0.714, "250 K": 0.799, "300 K": 0.859, "400 K": 0.931, "500 K": 0.97, "600 K": 0.994}}, "dielectric_response": {"method": "Perturbation theory in r²SCAN+rVV10 by our DFT code, on a shifted 2×2×2 mesh, with the ions' part from the harmonic modes at Γ. One soft mode can dominate that part in a cell.", "known_error": "These weren't themselves checked against measurements. In 356 oxide cells both constants were a median 2% above those of a method in VASP, whose static constant erred by about 25% against measured oxides. That one was 1.6 to 1.8 times too high for five of nine films with much La or Zr, and only 0.4 to 0.6 of the four highest measured constants, those of Nb₂O₅, SrTa₂O₆, LaLuO₃ and a bismuth borate.", "electronic_dielectric_constant": 5.63, "static_dielectric_constant": 22.5, "mean_born_charges_e": {"La": 4.17, "Mg": 2.07, "N": -3.22, "O": -2.61, "Zr": 4.61}}, "notes_on_the_results": {"remarks": ["1 of the 6 melts showed Bragg peaks at first, and ended amorphous only when cooled again, faster."]}, "run_times": ["r²SCAN+rVV10 relaxation, perturbation theory with a field and Allen–Feldman sums in our DFT code (97 atoms): 521 s on 16 vCPUs (AMD EPYC)."]}